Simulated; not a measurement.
{"property": "charge levels of a point defect", "host": "zinc-blende ZnS", "formula": "ZnS", "space_group": "F-43m", "defect": "Al on a site of Zn", "symbol": "Al_Zn", "method": "The defects' values and the gaps are calculated by DFT, and not measured. The main ones are the hybrid HSE06's, with r²SCAN's beside them where those were obtained. The program is the DFT code, a plane-wave PAW code, at 420 eV, with one mean-value k-point in each supercell. In every functional the cell is held at r²SCAN's lattice, and the host's sites and the distances between them are r²SCAN's. At each charge r²SCAN relaxed many starts in the small cell (sites, bonds made or broken, spins and random moves), and the best of those in the main cell. HSE06 then relaxed the best few at the charges that might be stable, with further starts where a carrier might settle on one atom. Charged cells have Kumagai and Oba's correction (Phys. Rev. B 89, 195205), by our own code, with the static permittivity. Band edges are the perfect crystal's in the same functional, a hybrid's from a coarse mesh plus r²SCAN's change to a fine one, and they aren't shifted to the measured gap. As a check of the size, r²SCAN's lowest structures were relaxed again in the large cell. There is no spin–orbit coupling, dispersion term or vibrational energy. Each run's spin is collinear and fixed. Open shells with no net spin were tried only on dangling bonds in a covalent crystal, or where some moments had turned over by themselves. Holes on separate anions were mostly tried only with parallel spins, so their net spin is undecided.", "known_error": "Against 60 measured levels of pairs, most of them in Si and none a deep one in an oxide, this method's HSE06 missed by 0.09 eV on average and by at most 0.42, so close levels or spins may be in the wrong order, and 14 of the 60 came out metastable or at or beyond a band's edge. Against 18 measured binding energies HSE06 missed by 0.21 eV on average and by at most 0.74, nearly always binding too strongly. Other functionals' values weren't checked against measurements. Levels in wide-gap oxides and nitrides are probably less sure, since they move with the share of exact exchange. The large cell moved about 95% of r²SCAN's levels and bindings by 0.09 eV or less, though it tends to move a layered host's further. Searching 61 defects again, with three times the random moves, found a lower state in HSE06 for 5 of them, by 0.2 to 0.5 eV, and at 7 of 183 stable charges.", "definitions": "Each charge has the lowest sites, shape and spin that were found for it, so a level may join states on unlike sites. Levels are thermodynamic. Stable charges, structures and unlabelled values are HSE06's. A level at or just beyond an edge is of a localised state, and may lie inside the real gap, above all where HSE06's is too narrow. Another functional's values are for the same charges, from its own valence band, and may lie outside its own gap. They're left out where no such state was obtained in it, or its lowest isn't counted. A state isn't counted if a carrier has over 30% of its weight spread on the far half of the atoms, so shallow, hydrogen-like levels are missing, and such a donor or acceptor shows as charged across the gap. Nor is one in which the host breaks down at an extreme charge, by joining its anions with more holes than the parts bring or by further atoms leaving their sites, though most that have a milder charge's shape do count, as do most pairs with v_O at +2. Such states weren't searched in full. A state's energy is its cell's less the perfect cell's, with its electrons exchanged at the valence band's top and no reservoir for its atoms. Its nearest atoms are in Å from its middle. An atom's moment is the spin in its share of the cell, which can be a neighbour's dangling bond's. A small v is a vacancy.", "notes_with_values_in_HSE06_unless_they_name_another_method": [], "band_gap_eV": {"HSE06": 3.37, "r2SCAN": 2.7}, "stable_charges_in_HSE06": [1], "charge_transition_levels": [], "states": [{"method": "HSE06", "charge": 1, "stable_for_fermi_levels_eV": [0.0, 3.37], "net_spin_μB": 0, "structure": "One Al lies on a 4-fold site of Zn, with 4 S at 2.27 Å.", "energy_eV": {"HSE06": 2778.831}, "of_which_Kumagai_Oba_correction_eV": 0.137, "nearest_atoms": ["Al 0.00 0.00 0.00", "S -1.31 -1.31 1.31", "S 1.31 1.31 1.31", "S 1.31 -1.31 -1.31", "S -1.31 1.31 -1.31"]}, {"method": "HSE06", "charge": -1, "stable_for_fermi_levels_eV": null, "net_spin_μB": 0, "structure": "One Al lies 0.58 Å from a 4-fold site of Zn, with 4 S at 2.31 to 2.65 Å and 2 Zn at 2.64 to 2.69 Å. Of the host's other atoms, these have drawn together: Zn–Zn from 3.81 to 2.55 Å.", "energy_eV": {"HSE06": 2786.185}, "of_which_Kumagai_Oba_correction_eV": 0.137}], "search": {"charges_tried": [-1, 0, 1, 2, 3], "r2SCAN_relaxations_in_the_small_cell": 273, "r2SCAN_relaxations_in_the_main_cell": 16, "HSE06_relaxations": 4}, "host_crystal": {"lattice": "relaxed in r²SCAN", "primitive_cell_Å": ["2.6945 -2.6945 0.0000", "-2.6945 0.0000 -2.6945", "2.6945 2.6945 0.0000"], "atoms_Å": ["Zn 0.0000 0.0000 0.0000", "S 1.3472 -1.3472 -1.3472"], "static_permittivity_in_r2SCAN_xx_yy_zz": [8.5, 8.5, 8.5], "supercells": {"small": {"atoms": 64, "nearest_image_Å": 10.8}, "main": {"atoms": 216, "nearest_image_Å": 16.2, "matrix": [[-3, 0, 3], [-3, 0, -3], [-3, -6, -3]], "k_point": [0.23, -0.23, -0.25]}, "large": {"atoms": 512, "nearest_image_Å": 21.6}}}, "run_times": ["search of many r²SCAN relaxations, four at a time, in the small cell, 5 runs (64 atoms): 398 to 1,254 s each on 16 vCPUs (AMD EPYC).", "r²SCAN relaxation, in the main cell, 17 runs: 4 to 12 s each on one H100.", "HSE06 band edges, in the primitive cell (2 atoms): 10 s on 32 vCPUs (AMD EPYC).", "r²SCAN band edges, in the primitive cell, 2 runs (2 atoms): 5 to 21 s each on 32 vCPUs (AMD EPYC).", "HSE06 relaxation, in the main cell, 5 runs: 10 to 40 s each on one H100.", "r²SCAN relaxation, in the large cell, 3 runs: 10 to 18 s each on one H100."]}